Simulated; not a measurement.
{"formula": "SrTiSi2O7", "space_group": "C2", "property": "effective masses", "method": {"name": "r²SCAN without spin–orbit coupling or phonons, as the bare bands' conductivity masses, averaged over each edge's carriers at 300 K", "program": "The DFT code and BoltzTraP2 26.3.1"}, "notes": ["A carrier's mass is the harmonic mean over directions.", "The distance to the next band is the least at one k-point, among the states within 0.1 eV of the edge.", "A density-of-states mass gives the effective density of states at 300 K, and can lie under the conductivity mass where a band isn't parabolic.", "Coordinates of k are in the reciprocal axes of the conventional cell.", "The remaining notes are on the crystal's structure and ground state.", "In a wide-gap oxide of Ti, V, Nb, Ta, Mo or W, the gap in r²SCAN is typically 0 to 15% below the measured edge of absorption, by our tests."], "caution": "Some of these results are doubtful; see the notes after them.", "values": {"electron_mass_mₑ": 22, "electron_masses_by_direction_mₑ": {"at 24° from the normal to the ab plane": 17, "at 7° from [10−1]": 20, "along b": 34}, "electron_density_of_states_mass_mₑ": 16, "effective_density_of_conduction_states_at_300_K_per_cm3": 1.6e+21, "conduction_bottom_at": "zone-boundary point k = (0, 1, 0)", "distance_to_the_next_conduction_band_eV": 0.21, "hole_mass_mₑ": 2.9, "hole_masses_by_direction_mₑ": {"at 21° from [10−1]": 1.7, "at 2° from [101]": 3.6, "along b": 6.5}, "hole_density_of_states_mass_mₑ": 3.2, "effective_density_of_valence_states_at_300_K_per_cm3": 1.5e+20, "valence_top_at": "Γ", "distance_to_the_next_valence_band_eV": 0.16}, "structure": {"cell": {"a": 6.864, "b": 8.371, "c": 4.607, "beta": 99.07}, "sites": [["Sr", "2a", 0, 0, 0], ["Ti", "2a", 0, 0.5924, 0], ["Si", "4c", 0.213, 0.2688, 0.4289], ["O", "2b", 0, 0.1934, 0.5], ["O", "4c", 0.1358, 0.774, 0.2694], ["O", "4c", 0.1644, 0.4338, 0.2402], ["O", "4c", 0.2075, 0.6339, 0.7809]], "relaxed_in": "r²SCAN", "starting_structure": "a calculated one from the Alexandria database"}, "ground_state": {"method": "r²SCAN", "program": "dft", "energy_above_hull_meV_per_atom": 59, "magnetic_order": "none"}, "notes_on_the_results": {"notes": ["The conduction band comes within 0.02 eV of its bottom at Γ too.", "The remaining notes are on the crystal's structure and ground state.", "Another structure of this formula, one from the Materials Project in space group Cmcm, lies 46 meV per atom below the crystal."], "on_the_method": {"known_error": "We have no test on bands as narrow as its electrons', whose masses depend strongly on the functional, and whose real carriers often hop as small polarons, while in our tests the holes' masses of nine semiconductors were 13% off HSE06's."}}, "run_times": {"this_property": ["r²SCAN single point with band energies, 2 runs (11 atoms, 75 k-points): 29 s (bands at 93 k-points) and 42 s (bands at 125 k-points) on 4 vCPUs (Intel Xeon).", "r²SCAN single point with band energies, 3 runs (11 atoms, 75 k-points): from 8 s (bands at 290 k-points) to 28 s (bands at 320 k-points) on 16 vCPUs, summing to 59 s.", "BoltzTraP2, band interpolation and Boltzmann transport (11 atoms, 6 bands, 480 irreducible k-points): 9 s on 4 vCPUs (Intel Xeon).", "Together these used 21 vCPU-minutes."]}}